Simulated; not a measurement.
{"formula": "PdIrBr6", "space_group": "C2/m", "property": "Mössbauer parameters", "of": {"nucleus": "193Ir"}, "method": {"name": "r²SCAN+rVV10", "program": "dft", "known_error": "These runs use the DFT code's usual PAW data, as the ground state did."}, "notes": ["The hyperfine field rests on the calculated magnetic order, leaves out its orbital and dipolar parts, which can be as large, and isn't given as a value. It has hardly been tested at this nucleus, and may be several times off.", "Spin–orbit coupling is left out, which can move the gradients at and beside Ir. In our tests it moved some heavy elements' by next to nothing, and Bi's in Bi₂Se₃ by over half.", "The gradients are those of the magnetic state, whose order, uneven filling of the orbitals or slight distortion can give a site a gradient or an asymmetry that the structure's symmetry forbids.", "The gradient at Ir depends on how its open d shell is filled, which spin–orbit coupling, left out here, can change. In our tests on four salts of Fe with nearly degenerate d orbitals, the splittings were mostly 1.6 to 3 times too large.", "Where the asymmetry is near 1, the signs and Vzz's axis say little.", "The remaining notes are on the crystal's structure and ground state.", "Without a U, r²SCAN+rVV10 can turn an insulating oxide or halide with moments into a metal.", "The magnetic orders were compared without spin–orbit coupling, which is strong on Ir, and can change which is lowest.", "r²SCAN+rVV10 can give a metal moments that are too large, or that the real one lacks, and can choose the wrong order."], "values": {"sites": {"Ir": {"isomer_shift_mm_per_s": -1.32, "quadrupole_splitting_mm_per_s": 1.14, "Vzz_1e21_V_per_m2": 6.41, "asymmetry": 0.98, "contact_hyperfine_field_T": null}}}, "structure": {"cell": {"a": 6.616, "b": 10.69, "c": 6.659, "beta": 114.75}, "sites": [["Pd", "2a", 0, 0, 0], ["Ir", "2d", 0, 0.5, 0.5], ["Br", "4i", 0.2779, 0, 0.7161], ["Br", "8j", 0.2459, 0.1596, 0.2454]], "relaxed_in": "r²SCAN+rVV10", "starting_structure": "a calculated one from the Alexandria database"}, "ground_state": {"method": "r²SCAN+rVV10", "program": "dft", "energy_above_hull_meV_per_atom": 71, "magnetic_order": "antiferromagnetic"}, "notes_on_the_results": {"notes": ["The parameters are for atoms at rest. Velocities are for the γ ray of 73 keV. The splitting has the sign of eQVzz, for the ground level's tabulated quadrupole moment Q of +751 mb (Stone, IAEA, INDC(NDS)-0833, 2021).", "At Ir, a coarser mesh of k-points changes the quadrupole splitting by 0.06 mm/s.", "At Ir the asymmetry is so near 1 that the quadrupole splitting and Vzz have no sign.", "At Ir the calculation gives a contact hyperfine field of size 8.4 T.", "By Löwdin's projections in the DFT code, Ir's d orbitals hold 7.67 electrons, and dxy + dx²−y² − (dxz + dyz)/2 − dz² is +0.02, with z along the axis of Vzz. These counts move charge from anions to cations, so they compare only between sites with like neighbours, and to about 0.03 electron. A positive imbalance makes Vzz more positive, but uneven p orbitals, which aren't counted, often outweigh it.", "The isomer shift is against Ir metal, from the density at the nucleus by a straight line that is fitted to the measured shifts of 7 sites. So few sites make the known error itself unsure, and five of them are complex ions, which we calculated in salts of our own choice.", "The remaining notes are on the crystal's structure and ground state.", "We don't give the band gap with spin–orbit coupling, which is in doubt."]}, "run_times": {"this_property": ["r²SCAN+rVV10 single point with electric field gradients (16 atoms, 500 k-points, spin-polarised): 2.5 min on 16 vCPUs (Intel Xeon).", "r²SCAN+rVV10 single point with electric field gradients on a coarser k-mesh as a check (16 atoms, 216 k-points, spin-polarised): 88 s on 16 vCPUs (Intel Xeon).", "r²SCAN+rVV10 single point (16 atoms, 256 k-points, spin-polarised): 2.1 min on 16 vCPUs (Intel Xeon).", "Together these used 96 vCPU-minutes."]}}